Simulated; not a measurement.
{"formula": "BaSeO4", "space_group": "Pnma", "property": "band gap under pressure", "method": {"name": "r²SCAN, from cells of slightly less and more volume with the shape and atoms relaxed, at 0 K", "program": "dft", "known_error": "In our tests of r²SCAN on nine mostly stiff crystals without moments, the gap's dE/d ln V was on average 1.0 eV from the measured one and its dE/dP 7 meV per GPa, though a soft crystal's error per GPa can be many times that."}, "notes": ["The remaining notes are on the crystal's structure and ground state.", "The gap in r²SCAN is typically 20 to 30% too narrow, by our tests."], "caution": "Some of these results are doubtful; see the notes after them.", "values": {"gap_slope_with_pressure_meV_per_GPa": 45.2, "gap_slope_with_log_volume_eV": -2.32, "least_direct_gap_slope_with_log_volume_eV": -2.03, "hydrostatic_bulk_modulus_GPa": 51.3}, "structure": {"cell": {"a": 9.043, "b": 5.694, "c": 7.383}, "sites": [["Ba", "4c", 0.1819, 0.25, 0.1583], ["Se", "4c", 0.0649, 0.25, 0.6847], ["O", "4c", 0.2022, 0.25, 0.5388], ["O", "4c", 0.4018, 0.25, 0.911], ["O", "8d", 0.0808, 0.0158, 0.8157]], "relaxed_in": "r²SCAN", "starting_structure": "a measured one from the Crystallography Open Database"}, "ground_state": {"method": "r²SCAN", "program": "dft", "energy_above_hull_meV_per_atom": 0, "band_gap_eV": 4.87, "magnetic_order": "none"}, "notes_on_the_results": {"notes": ["With 2% less and more volume (steps of 0.02 in ln V), and the shape and atoms relaxed, the pressure changes by +1.08 and −0.97 GPa, which is a bulk modulus of 51.3 GPa. Each 1% of volume changes a by 0.25%, b by 0.43% and c by 0.32%.", "The r²SCAN gap changes by +46 meV when squeezed and by −46 meV when stretched, so dE/d ln V is −2.32 eV and dE/dP is 45.2 meV per GPa.", "The least direct gap changes by +40 meV when squeezed and by −41 meV when stretched, so its dE/d ln V is −2.03 eV and its dE/dP is 39.5 meV per GPa.", "Its elastic constants didn't settle whether the structure is mechanically stable, and these results are for it with its symmetry kept."]}, "run_times": {"this_property": ["r²SCAN relaxation in a fixed cell, 8 runs (24 atoms, 96 k-points): from 18 s (3 steps) to 28 s (5 steps) on 16 vCPUs (AMD EPYC), summing to 2.8 min.", "r²SCAN single point with band energies, 3 runs (24 atoms, 24 k-points, bands at 30 k-points): 7 to 10 s each on 16 vCPUs (AMD EPYC), summing to 26 s.", "Together these used 52 vCPU-minutes."]}}